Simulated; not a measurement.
{"material": "amorphous Ti₇₂Ta₂₈ oxide", "family": "optical oxide films and glasses", "design": {"base": "Ti", "second": "Ta", "second_percent": 28, "third": null, "third_percent": 0, "fourth": null, "fourth_percent": 0}, "nominal_atomic_percent": {"O": 68.15, "Ta": 8.92, "Ti": 22.93}, "method": "The learned potential PET-MAD-S 1.6 cooled 6 melts of about 100 atoms (starting temperature 3500 to 4200 K) at 78 to 92 K/ps, with its pressure corrected to DFT's, to 45% of their starting temperature, and then to 300 K in a few ps. r²SCAN+rVV10 then relaxed each glass's atoms and volume at 0 K. Springs kept the hot anions from pairing. So fast a quench leaves more disorder than a real glass has, and the composition may really crystallise or unmix. VASP then calculated the cells in r²SCAN+rVV10 at one k-point, without spin. A cell counts as relaxed if no force is over 0.15 eV/Å. A learned potential proposes how the ions follow a strain or a field, and directions in which it slides are pinned. That can leave one cell's modulus a fifth too high. The moduli are Voigt's averages, an upper bound. Neighbours are counted within 1.32 times the cation's usual distance to its three nearest anions, and their means are over the cations. The mean bond length averages each kind of bond's median. The formation energy is from the elements' crystals and molecules, whose runs had their own cutoff and k-meshes, with no correction. The electrons' responses are plain r²SCAN's. The spectrum is of independent electrons on a finer mesh, with the empty bands raised by HSE06's shift. Tauc's line is fitted where α is 30,000 to 200,000 per cm, and no gap is given where it ends well below the cells' lowest transitions. The index is at 633 nm, from ε∞ in a finite field, with that spectrum's dispersion.", "check_against_measurements": {"summary": "Against measurements on dense films and bulk glasses of oxides and oxynitrides, this method's mean error, and its root-mean-square error in a change, were: density 1% low and 5% (45 cases); Young's modulus 18% low and 21% (29 cases); index 1% high and 3% (34 cases); dielectric constant κ 3% low and 37% (76 cases); Tauc gap 13% low and 23% (31 cases, and 1 with no value). Over amorphous materials of all sorts, they were 1% high and 2% for 50 bond lengths, and 1% high and 13% for 53 coordination numbers. No formation energy or thermal conductivity was compared.", "properties": {"density": {"bar": "met", "least_change_taken_as_resolved": "12%"}, "Young's modulus": {"bar": "missed, with an error in a change of 21% (23% among films), against a bar of 11% and 64% for predicting no change", "least_change_taken_as_resolved": "26%"}, "refractive index": {"bar": "missed, with an error in a change of 4.1% among films, against a bar of 3.5% and 19% for predicting no change", "least_change_taken_as_resolved": "7%"}, "dielectric constant κ": {"bar": "missed, with an error in a change of 37% (45% among films), against a bar of 15% and 90% for predicting no change", "least_change_taken_as_resolved": "57%"}, "Tauc gap": {"bar": "missed, with an error in a change of 23%, against a bar of 9% and 39% for predicting no change", "least_change_taken_as_resolved": "26%"}, "mean bond length": {"bar": "missed, with an error in a change of 2.7% among films, against a bar of 2% and 22% for predicting no change", "least_change_taken_as_resolved": "4%"}, "mean coordination number": {"bar": "missed, with an error in a change of 13% (15% among films), against a bar of 10% and 69% for predicting no change", "least_change_taken_as_resolved": "17%"}}}, "density_g_per_cm3": {"mean": 5.273, "standard_error": 0.054, "cells": 6}, "youngs_modulus_gpa": {"mean": 107.73, "standard_error": 6.507, "cells": 6}, "refractive_index": {"mean": 2.339, "standard_error": 0.02, "cells": 4}, "static_dielectric_constant": {"mean": 29.399, "standard_error": 1.34, "cells": 4}, "tauc_gap_ev": {"mean": 4.125, "standard_error": 0.064, "cells": 4}, "mean_coordination": {"mean": 5.62, "standard_error": 0.079, "cells": 6}, "mean_bond_length_angstrom": {"mean": 1.947, "standard_error": 0.005, "cells": 6}, "formation_energy_ev_per_atom": {"mean": -3.199, "standard_error": 0.006, "cells": 6}, "reuss_lower_bound_on_youngs_modulus_gpa": 91.829, "neighbours": {"O": {"Ta": {"number": 0.786, "median_distance_angstrom": 1.979}, "Ti": {"number": 1.839, "median_distance_angstrom": 1.933}}, "Ta": {"O": {"number": 5.981, "median_distance_angstrom": 1.979}}, "Ti": {"O": {"number": 5.478, "median_distance_angstrom": 1.933}}}, "spectrum": {"note": "Near and below the gap it includes the defect states that so fast a quench leaves.", "photon_energy_ev": [3.1, 3.6, 4.1, 4.6, 5.1, 5.6, 6.1, 6.6, 7.1], "epsilon_2": [0.0, 0.0, 0.02, 1.311, 4.369, 6.223, 6.661, 6.357, 5.915]}, "notes_on_the_results": {"remarks": ["HSE06's highest filled and lowest empty levels at Γ, which may be a defect's, lie 4.38, 4.05, 4.17, 4.12 eV apart in the cells. It puts the six levels on each side of the gap 1.17 eV further apart, on average, than r²SCAN does.", "Tauc's line is fitted to the cells' mean r²SCAN spectrum of independent electrons, raised by that much, where α is 30,000 to 200,000 cm⁻¹. α first reaches 10,000 cm⁻¹ at 4.30 eV and 100,000 cm⁻¹ at 4.60 eV.", "The cells' own indices are 2.377, 2.356, 2.340, 2.281, and those cells' mean density is 5.281 g/cm³."]}, "run_times": ["melt and quench on the learned potential PET-MAD-S 1.6, 6 runs (97 to 104 atoms): 4,672 to 7,988 s each on 4 vCPUs (Intel Xeon).", "r²SCAN+rVV10 relaxation in VASP, 6 runs (97 to 104 atoms): 509 to 8,505 s each on 16 vCPUs (AMD EPYC, Intel Xeon).", "r²SCAN response to a field in VASP, 4 runs (97 to 104 atoms): 1,057 to 1,952 s each on 16 vCPUs (AMD EPYC, Intel Xeon).", "r²SCAN+rVV10 force constants in VASP, 4 runs (97 to 104 atoms): 527 to 894 s each on 16 vCPUs (Intel Xeon).", "r²SCAN+rVV10 elastic constants in VASP, 6 runs (97 to 104 atoms): 962 to 2,219 s each on 16 vCPUs (AMD EPYC, Intel Xeon).", "HSE06 levels in VASP, 4 runs (97 to 104 atoms): 216 to 333 s each on 16 vCPUs (AMD EPYC, Intel Xeon).", "r²SCAN optical spectrum in VASP, 4 runs (97 to 104 atoms): 519 to 1,307 s each on 16 vCPUs (AMD EPYC, Intel Xeon)."]}